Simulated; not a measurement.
{"series": "Permittivity and gap: rutile TiO₂ with n times 2 Al for Ti and 1 O vacancy, in the lowest arrangement found, as a (101) film clamped to the lattice of SnO₂", "what_changes": "the share", "about": "These values are gathered from the members' own records, and the series may have further members that aren't given here. A pair of members is compared in the methods that have both. The methods disagree on it if two put it in opposite orders, each by more than any stated margin, and it's otherwise too close to tell if one is within that margin. Signs are counted likewise. A percentage is null where the mean size is within the margin. Agreement between methods doesn't show that they're right.", "quantities": [{"quantity": "1000 over the static permittivity normal to the film", "methods_and_checks": [{"for": ["n = 0"], "about": "DFT in VASP at 0 K, in small ordered cells, from structures that the learned potential PET-MAD proposed. Each functional has its own relaxations. A ferroelectric cell's permittivity is that of one frozen domain. So a dopant or strain that makes it more polar can lower it here, and yet raise it at room temperature, by bringing the Curie point nearer. No such permittivity has a check against measurements. Of the checks against measurements that bear on such cells, r²SCAN+rVV10 passed 1 and missed 3, as the members' records say. Undoped rutile TiO₂ is much too soft here. Its permittivity in r²SCAN+rVV10 is about 270 along a and 440 along c, against a measured 90 and 167 at room temperature, and 115 and 251 at 4 K (Samara and Peercy). So it probably turns polar too readily with strain or dopants. In PBEsol even the stress-free crystal distorts, by its vibration at (½, ½, ¼), which the real one doesn't."}, {"for": ["n = 1 in 16 formula units, Ti₁₄Al₂O₃₁", "n = 1 in 8 formula units, Ti₆Al₂O₁₅"], "about": "DFT in VASP at 0 K, in small ordered cells, from structures that the learned potential PET-MAD proposed. Each functional has its own relaxations. A ferroelectric cell's permittivity is that of one frozen domain. So a dopant or strain that makes it more polar can lower it here, and yet raise it at room temperature, by bringing the Curie point nearer. No such permittivity has a check against measurements. Of the checks against measurements that bear on such cells, r²SCAN+rVV10 passed 1 and missed 4, as the members' records say. It missed the check of changes with doping and alloying. A doped cell is one arrangement in one shape of cell, either of which can decide the sign of a change. Undoped rutile TiO₂ is much too soft here. Its permittivity in r²SCAN+rVV10 is about 270 along a and 440 along c, against a measured 90 and 167 at room temperature, and 115 and 251 at 4 K (Samara and Peercy). So it probably turns polar too readily with strain or dopants. In PBEsol even the stress-free crystal distorts, by its vibration at (½, ½, ¼), which the real one doesn't."}], "members": [{"member": "n = 0", "note": "By formal charges, its ions' shifts give a polarisation in µC/cm² of 1.2 in r²SCAN+rVV10, 36.8 in PBEsol and 31.7 in the LDA. Its own record lists a doubt.", "PBEsol": 5.4, "LDA": 5.2}, {"member": "n = 1 in 16 formula units, Ti₁₄Al₂O₃₁", "note": "Its own record lists a doubt."}, {"member": "n = 1 in 8 formula units, Ti₆Al₂O₁₅", "note": "As the cell repeats, its added Al atoms form endless sheets of sites under 4.7 Å apart. By formal charges, its ions' shifts give a polarisation in µC/cm² of 21.6 in r²SCAN+rVV10, 23.8 in PBEsol and 21.1 in the LDA. Since the film keeps the shear of its dopants' order, lengths in its plane differ by up to 1.2% in r²SCAN+rVV10 from those of an unsheared film on that electrode, whose permittivity could differ by tens of percent. Its own record lists a doubt.", "PBEsol": 14.1, "LDA": 13.2}]}, {"quantity": "1000 over the mean static permittivity", "methods_and_checks": [{"for": ["n = 0"], "about": "DFT in VASP at 0 K, in small ordered cells, from structures that the learned potential PET-MAD proposed. Each functional has its own relaxations. A ferroelectric cell's permittivity is that of one frozen domain. So a dopant or strain that makes it more polar can lower it here, and yet raise it at room temperature, by bringing the Curie point nearer. No such permittivity has a check against measurements. Of the checks against measurements that bear on such cells, r²SCAN+rVV10 passed 1 and missed 3, as the members' records say. Undoped rutile TiO₂ is much too soft here. Its permittivity in r²SCAN+rVV10 is about 270 along a and 440 along c, against a measured 90 and 167 at room temperature, and 115 and 251 at 4 K (Samara and Peercy). So it probably turns polar too readily with strain or dopants. In PBEsol even the stress-free crystal distorts, by its vibration at (½, ½, ¼), which the real one doesn't."}, {"for": ["n = 1 in 16 formula units, Ti₁₄Al₂O₃₁", "n = 1 in 8 formula units, Ti₆Al₂O₁₅"], "about": "DFT in VASP at 0 K, in small ordered cells, from structures that the learned potential PET-MAD proposed. Each functional has its own relaxations. A ferroelectric cell's permittivity is that of one frozen domain. So a dopant or strain that makes it more polar can lower it here, and yet raise it at room temperature, by bringing the Curie point nearer. No such permittivity has a check against measurements. Of the checks against measurements that bear on such cells, r²SCAN+rVV10 passed 1 and missed 4, as the members' records say. It missed the check of changes with doping and alloying. A doped cell is one arrangement in one shape of cell, either of which can decide the sign of a change. Undoped rutile TiO₂ is much too soft here. Its permittivity in r²SCAN+rVV10 is about 270 along a and 440 along c, against a measured 90 and 167 at room temperature, and 115 and 251 at 4 K (Samara and Peercy). So it probably turns polar too readily with strain or dopants. In PBEsol even the stress-free crystal distorts, by its vibration at (½, ½, ¼), which the real one doesn't."}], "members": [{"member": "n = 0", "note": "By formal charges, its ions' shifts give a polarisation in µC/cm² of 1.2 in r²SCAN+rVV10, 36.8 in PBEsol and 31.7 in the LDA. Its own record lists a doubt.", "PBEsol": 11.4, "LDA": 10.0}, {"member": "n = 1 in 16 formula units, Ti₁₄Al₂O₃₁", "note": "Its own record lists a doubt."}, {"member": "n = 1 in 8 formula units, Ti₆Al₂O₁₅", "note": "As the cell repeats, its added Al atoms form endless sheets of sites under 4.7 Å apart. By formal charges, its ions' shifts give a polarisation in µC/cm² of 21.6 in r²SCAN+rVV10, 23.8 in PBEsol and 21.1 in the LDA. Since the film keeps the shear of its dopants' order, lengths in its plane differ by up to 1.2% in r²SCAN+rVV10 from those of an unsheared film on that electrode, whose permittivity could differ by tens of percent. Its own record lists a doubt.", "PBEsol": 17.3, "LDA": 15.5}]}, {"quantity": "the permittivity between fields of ±1 MV/cm normal to the film", "methods_and_checks": [{"for": ["n = 0"], "about": "DFT in VASP at 0 K, in small ordered cells, from structures that the learned potential PET-MAD proposed. Each functional has its own relaxations. Of the checks against measurements that bear on such cells, r²SCAN+rVV10 passed none and missed 1, as the members' records say."}, {"for": ["n = 1 in 16 formula units, Ti₁₄Al₂O₃₁", "n = 1 in 8 formula units, Ti₆Al₂O₁₅"], "about": "DFT in VASP at 0 K, in small ordered cells, from structures that the learned potential PET-MAD proposed. Each functional has its own relaxations. Of the checks against measurements that bear on such cells, r²SCAN+rVV10 passed none and missed 1, as the members' records say. A doped cell is one arrangement in one shape of cell, either of which can decide the sign of a change."}], "members": [{"member": "n = 0", "note": "Its own record lists a doubt.", "PBEsol": 192.0, "LDA": 178.0}, {"member": "n = 1 in 16 formula units, Ti₁₄Al₂O₃₁", "note": "Its own record lists a doubt."}, {"member": "n = 1 in 8 formula units, Ti₆Al₂O₁₅", "note": "As the cell repeats, its added Al atoms form endless sheets of sites under 4.7 Å apart. Since the film keeps the shear of its dopants' order, lengths in its plane differ by up to 1.2% in r²SCAN+rVV10 from those of an unsheared film on that electrode, whose permittivity could differ by tens of percent. Its own record lists a doubt.", "PBEsol": 73.7, "LDA": 78.3}]}, {"quantity": "the gap, in eV", "methods_and_checks": [{"for": ["n = 0"], "about": "DFT in VASP at 0 K, in small ordered cells, from structures that the learned potential PET-MAD proposed. Each functional has its own relaxations, but for the hybrids and any G₀W₀, which are on the r²SCAN+rVV10 structures. Of the checks against measurements that bear on such cells, HSE06 passed 1 and missed none, as the members' records say."}, {"for": ["n = 1 in 16 formula units, Ti₁₄Al₂O₃₁", "n = 1 in 8 formula units, Ti₆Al₂O₁₅"], "about": "DFT in VASP at 0 K, in small ordered cells, from structures that the learned potential PET-MAD proposed. Each functional has its own relaxations, but for the hybrids and any G₀W₀, which are on the r²SCAN+rVV10 structures. Of the checks against measurements that bear on such cells, HSE06 passed 1 and missed none, as the members' records say. A doped cell is one arrangement in one shape of cell, either of which can decide the sign of a change."}], "members": [{"member": "n = 0", "note": "Its own record lists a doubt.", "PBEsol": 2.21, "LDA": 2.14, "HSE06": 3.59, "dielectric-dependent hybrid": 3.34}, {"member": "n = 1 in 16 formula units, Ti₁₄Al₂O₃₁", "note": "Its own record lists a doubt.", "PBEsol": 2.27, "LDA": 2.13, "HSE06": 3.71, "dielectric-dependent hybrid": 3.63}, {"member": "n = 1 in 8 formula units, Ti₆Al₂O₁₅", "note": "As the cell repeats, its added Al atoms form endless sheets of sites under 4.7 Å apart. Since the film keeps the shear of its dopants' order, lengths in its plane differ by up to 1.2% in r²SCAN+rVV10 from those of an unsheared film on that electrode, whose permittivity could differ by tens of percent. Its own record lists a doubt.", "PBEsol": 2.29, "LDA": 2.18, "HSE06": 3.83, "dielectric-dependent hybrid": 3.93}], "agreement": {"margin": 0.02, "all methods": {"on_each_member's_sign": {"agree": 3, "disagree": 0}, "on_each_pair's_order": {"agree": 1, "disagree": 0, "too_close_to_tell": 2}}}}]}